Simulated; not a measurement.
{"formula": "Ag2MgGeS4", "space_group": "I-4", "property": "point defect", "of": {"defect": "Mg on Ag's site", "site": ["Ag", "2a", 0, 0, 0]}, "method": {"name": "r²SCAN supercell at one k-point, searched from several starting structures in PBEsol, corrected for its size, and set against HSE06's band edges", "program": "VASP 6.6.1, with our DFT code for the band edges and the permittivity, and pydefect 0.10.1 for the correction", "known_error": "This sort of defect wasn't checked systematically, but donors' levels deeper than 0.1 eV were 0.4 eV from measured ones on average, and anion vacancies' 0.6 eV; formation energies were 0.5 eV off for Schottky and Frenkel pairs, nearly all in halides, and a like calculation of neutral oxygen vacancies was 0.8 eV off."}, "notes": ["The remaining notes are on the crystal's structure and ground state.", "r²SCAN puts Cu's and Ag's filled d levels too high, so such a compound's gap is typically 0.6 to 1.1 eV too narrow, and can close."], "caution": "Some of these results are doubtful; see the notes after them.", "values": {"host_band_gap_eV": 2.43, "stable_charges": [1, 0], "further_charges_may_be_stable": true, "transition_levels": [{"charges": "+1/0", "above_valence_band_eV": null, "below_conduction_band_eV": null}], "formation_energy_with_fermi_level_at_valence_band_top_eV": {"+1": -0.75, "0": null, "-1": 3.93, "-2": 6.8, "-3": 9.64}, "formation_energy_with_fermi_level_in_mid_gap_eV": 0.47, "growth_for_these_energies": {"favours_the_defect": "most", "chemical_potentials_from_elements_at_0_K_eV": {"Mg": -2.93, "Ag": 0.0}, "in_equilibrium_with": ["elemental Ag", "solid Ag₁₀Ge₃S₁₁ (structure by analogy)", "solid Ag₈GeS₆ from the Materials Project", "solid Mg₂GeS₄ from the Materials Project"]}, "opposite_growth": {"chemical_potentials_from_elements_at_0_K_eV": {"Mg": -3.45, "Ag": -0.26}, "in_equilibrium_with": ["elemental S", "solid Ag₁₀Ge₃S₁₁ (structure by analogy)", "solid Ag₈GeS₆ from the Materials Project", "solid Mg₂GeS₄ from the Materials Project"], "adds_to_formation_energy_eV": 0.26}, "unpaired_electrons": {"+1": 0, "0": 1}}, "structure": {"cell": {"a": 5.754, "c": 10.812}, "sites": [["Ag", "2a", 0, 0, 0], ["Ag", "2c", 0, 0.5, 0.25], ["Mg", "2b", 0, 0, 0.5], ["Ge", "2d", 0, 0.5, 0.75], ["S", "8g", 0.217, 0.2689, 0.6314]], "relaxed_in": "r²SCAN", "starting_structure": "a calculated one, made by putting other elements into a structure from the Materials Project or the Crystallography Open Database and relaxing it with the learned potential PET-OMat"}, "ground_state": {"method": "r²SCAN", "program": "our DFT code", "energy_above_hull_meV_per_atom": 3, "magnetic_order": "none"}, "notes_on_the_results": {"notes": ["Charges from +1 to −3 were calculated, in a supercell of 48 atoms whose images lie 10.6 Å apart. There, at one mean-value k-point, away from Γ, VASP relaxed 21 defect structures with PBEsol, and then, with r²SCAN, the best at each charge that the defect held. A relaxation stops, often at its first step in the second functional, once it is predicted to gain under 4 meV more in the first or 8 meV in the second, and that gain is counted. One that runs out of steps may have up to 50 meV left. The size correction (after Kumagai and Oba) uses a static permittivity of 7.9 to 8.3 by axis. Of two sites it is on the one that is lowest at a charge of +1, by 0.12 eV in PBEsol. Its other charges were started only there, and on another site its levels may differ.", "Aligned by the mean electrostatic potential, HSE06's valence-band top lies 0.50 eV below r²SCAN's, and its conduction-band bottom 0.19 eV above r²SCAN's, whose gap is 1.73 eV with the supercell's settings. Unless it is said below, a deep level stays put while those edges move, so its depth changes by that edge's shift.", "It isn't known whether the defect can turn negative.", "At a charge of +1, it has 4 S at 2.45 Å, where Ag had 4 S at 2.54 Å. At a charge of 0 the defect has the localised electron. 28% of its orbital is on one Ge, with 50% in all on four S nearby. The Ge's 4 bonds to S, of 2.22 to 2.28 Å, lengthen by between 0.12 and 0.18 Å.", "At a charge of −1 it or the atoms near it can rearrange, but the best such structure that was found misses being stable by 0.14 eV where it comes nearest: it has 4 S at 2.32 to 2.50 Å, where Ag had 4 S at 2.54 Å.", "These energies put the crystal 3 meV per atom above its competing phases of other formulas, which is within the functional's error, so it is taken as level with them, which narrows the chemical potentials' range or fixes them.", "The following capture's numbers are only for information, and aren't settled, since the energy of one of its two charges isn't. At a charge of 0 the defect can capture a hole from the valence-band top, which frees 2.11 eV. The atoms then move, by 2.6 amu^½ Å in mass-weighted distance, and give 0.60 eV to phonons, so the emission peaks at 1.51 eV. Of that relaxation, 0.08 eV is the correction for the cell's size, mostly for the ions' polarisation beyond it. The motion and its forces are only those within the cell. By the forces that set off that motion, the phonons' mean energy is 35 meV, and so the Huang–Rhys factor is 17. That makes the band 0.34 eV wide at half its height in the cold, and 0.44 eV at 300 K. The two states' parabolas cross 0.95 eV up, which is the classical barrier to capture without light. Any error in HSE06's gap passes into these energies.", "At a charge of −3 at least one starting structure didn't settle, or rearranged the whole cell, and is left out.", "At a charge of 0 the electron is loosely trapped. In our tests such ones came out up to 1.1 eV deeper than in HSE06, so that charge's energy and levels aren't settled.", "These numbers aren't settled, and are only for information. With the Fermi level at the valence-band top, the formation energy came out at 1.36 eV at a charge of 0. A localised carrier's energy is from an orbital of the distorted cell without it, and moves with its band edge from r²SCAN to HSE06. Counted from the valence-band top, the runs put the level (+1/0) at 2.11 eV.", "With the Fermi level less than 0.75 eV above the valence-band top its energy is below zero, so it would form until it had pushed the Fermi level back.", "The size correction reaches 1.7 eV, so the energy at a charge of −3 is less sure. Only the nearest neighbours are listed, so longer bonds may be left out. HSE06 often makes so wide a gap too narrow, by a few tenths of an eV or, in the widest, by over 2 eV, so levels may lie further from one edge or both than is given, and one just inside the true gap may be missed. The edges' error also passes into the formation energies of charged states, and of those with a shallow or localised carrier."]}, "run_times": {"this_property": ["Our DFT code, r²SCAN single point (8 atoms, 4×4×4 k-mesh): 7 s on 4 vCPUs (AMD EPYC).", "Our DFT code, HSE06 single point with band energies (8 atoms, 4×4×4 k-mesh, bands at 1 k-point): 36 s on 16 vCPUs (AMD EPYC).", "Our DFT code, r²SCAN single point with band energies (8 atoms, 5×5×5 k-mesh, bands at 4 k-points): 7 s on 4 vCPUs (AMD EPYC).", "Our DFT code, r²SCAN DFPT Γ-point phonons, permittivity and Born charges with their ground state (8 atoms, 75 k-points, further k-points of its own for the field's response): 33 s on 16 vCPUs (AMD EPYC).", "pydefect, finite-size charge corrections, 28 runs: 2 to 4 s each on 4 vCPUs (Intel Xeon), summing to 62 s.", "Its runs, timed or not, include those on the perfect crystal, and any on an element, but not those behind its hull of competing phases."]}}